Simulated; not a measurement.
{"series": "Exchange of hydroxide, oxide or water for H₂O₂, to give Mo(VI) with 3 × peroxide, at a net charge of q", "what_changes": "the net charge q, by protons", "about": "These values are gathered from the members' own records, and the series may have further members that aren't given here. A pair of members is compared in the methods that have both. The methods disagree on it if two put it in opposite orders, each by more than any stated margin, and it's otherwise too close to tell if one is within that margin. Signs are counted likewise. A percentage is null where the mean size is within the margin. Agreement between methods doesn't show that they're right.", "quantities": [{"quantity": "log₁₀ K of exchange, with 12 outer waters", "methods_and_checks": ["Single points in def2-TZVPD and SMD water, with any CCSD(T) in a local approximation (DLPNO) and near its basis limit, on B3LYP-D4's structures and vibrations of the lowest forms that a learned potential proposed, at 25 °C. Any CCSD(T) has ωB97M-V's outer waters. All methods share their arrangements, which scatter by about 6 kJ/mol a solute, so small differences between members may be chance. We found too few measured constants of this sort to check it. As a rough guide, this is the check of our binding constants. Against 553 binding constants that were measured, or follow from measured constants, ωB97M-V's values with 12 outer waters were 2.5 powers of ten off on average (50% of their mean size), with a mean error of +1.8.", {"for": ["q = 0", "q = −2"], "about": "The local approximation can err more for a metal's oxo ions than for other species. On seven such reactions it was within 0.04 eV of canonical CCSD(T) for four, and off by 1.0, 2.2 and 2.3 powers of ten for the rest, the last being for HMnO₄'s pKa with no outer waters, which it puts at −2.0 against the canonical −4.3 (about 50% off)."}], "members": [{"member": "q = 0", "note": "[MoO(O₂)₂(H₂O)₂] + H₂O₂ ⇌ [MoO(H₂O₂)(O₂)₂(H₂O)] + H₂O.", "ωB97M-V": -2.7, "PBE0-D3(BJ)": -1.9, "r²SCAN-D4": -2.5, "CCSD(T)": -3.1}, {"member": "q = −1", "note": "[MoO(O₂)₂(OH)(H₂O)]⁻ + H₂O₂ ⇌ [MoO(HO₂)(O₂)₂(H₂O)]⁻ + H₂O.", "ωB97M-V": 1.8, "PBE0-D3(BJ)": 2.1, "r²SCAN-D4": 2.7}, {"member": "q = −2", "note": "[MoO₂(O₂)₂]²⁻ + H₂O₂ ⇌ [MoO(O₂)₃]²⁻ + H₂O.", "ωB97M-V": 1.7, "PBE0-D3(BJ)": -0.6, "r²SCAN-D4": 2.0, "CCSD(T)": 3.1}], "agreement": {"margin": 0.5, "all methods": {"on_each_member's_sign": {"agree": 2, "disagree": 1}, "on_each_pair's_order": {"agree": 2, "disagree": 0, "too_close_to_tell": 1}}, "PBE0-D3(BJ) against ωB97M-V": {"on_each_member's_sign": {"agree": 2, "disagree": 1}, "on_each_pair's_order": {"agree": 2, "disagree": 0, "too_close_to_tell": 1}, "mean_difference": -0.4, "mean_absolute_difference_as_percent_of_the_mean_size": 54.8, "mean_absolute_difference_in_changes_between_members_as_percent_of_their_mean_size": 68.9}, "r²SCAN-D4 against ωB97M-V": {"on_each_member's_sign": {"agree": 3, "disagree": 0}, "on_each_pair's_order": {"agree": 2, "disagree": 0, "too_close_to_tell": 1}, "mean_difference": 0.467, "mean_absolute_difference_as_percent_of_the_mean_size": 22.6, "mean_absolute_difference_in_changes_between_members_as_percent_of_their_mean_size": 15.6}, "CCSD(T) against ωB97M-V": {"on_each_member's_sign": {"agree": 2, "disagree": 0}, "on_each_pair's_order": {"agree": 1, "disagree": 0}, "mean_difference": 0.5, "mean_absolute_difference_as_percent_of_the_mean_size": 40.9, "mean_absolute_difference_in_changes_between_members_as_percent_of_their_mean_size": 40.9}}}, {"quantity": "log₁₀ K of exchange, with no outer waters", "methods_and_checks": ["Single points in def2-TZVPD and SMD water, with any CCSD(T) in a local approximation (DLPNO) and near its basis limit, on B3LYP-D4's structures and vibrations of the lowest forms that a learned potential proposed, at 25 °C. Each species' form was chosen by ωB97M-V, allowing for outer waters, and so needn't be its lowest without them, or in another method. We found too few measured constants of this sort to check it. As a rough guide, this is the check of our binding constants. Against 553 binding constants that were measured, or follow from measured constants, ωB97M-V's values with no outer waters were 9.3 powers of ten off on average (185% of their mean size), with a mean error of +9.3.", "The local approximation can err more for a metal's oxo ions than for other species. On seven such reactions it was within 0.04 eV of canonical CCSD(T) for four, and off by 1.0, 2.2 and 2.3 powers of ten for the rest, the last being for HMnO₄'s pKa with no outer waters, which it puts at −2.0 against the canonical −4.3 (about 50% off)."], "members": [{"member": "q = 0", "note": "[MoO(O₂)₂(H₂O)₂] + H₂O₂ ⇌ [MoO(H₂O₂)(O₂)₂(H₂O)] + H₂O.", "ωB97M-V": -3.1, "PBE0-D3(BJ)": -2.5, "r²SCAN-D4": -2.8, "LC-ωPBE-D3(BJ)": -3.0, "CCSD(T)": -3.5}, {"member": "q = −1", "note": "[MoO(O₂)₂(OH)]⁻ + H₂O₂ ⇌ [MoO(HO₂)(O₂)₂(H₂O)]⁻.", "ωB97M-V": -1.2, "PBE0-D3(BJ)": -2.1, "r²SCAN-D4": 0.3, "LC-ωPBE-D3(BJ)": -2.4, "CCSD(T)": -1.1}, {"member": "q = −2", "note": "[MoO₂(O₂)₂]²⁻ + H₂O₂ ⇌ [MoO(O₂)₃]²⁻ + H₂O.", "ωB97M-V": 1.7, "PBE0-D3(BJ)": 1.2, "r²SCAN-D4": 3.7, "LC-ωPBE-D3(BJ)": 1.0, "CCSD(T)": 3.0}], "agreement": {"margin": 0.5, "all methods": {"on_each_member's_sign": {"agree": 2, "disagree": 0, "too_close_to_tell": 1}, "on_each_pair's_order": {"agree": 2, "disagree": 0, "too_close_to_tell": 1}}, "PBE0-D3(BJ) against ωB97M-V": {"on_each_member's_sign": {"agree": 3, "disagree": 0}, "on_each_pair's_order": {"agree": 2, "disagree": 0, "too_close_to_tell": 1}, "mean_difference": -0.267, "mean_absolute_difference_as_percent_of_the_mean_size": 33.3, "mean_absolute_difference_in_changes_between_members_as_percent_of_their_mean_size": 31.3}, "r²SCAN-D4 against ωB97M-V": {"on_each_member's_sign": {"agree": 2, "disagree": 0, "too_close_to_tell": 1}, "on_each_pair's_order": {"agree": 3, "disagree": 0}, "mean_difference": 1.27, "mean_absolute_difference_as_percent_of_the_mean_size": 63.3, "mean_absolute_difference_in_changes_between_members_as_percent_of_their_mean_size": 35.4}, "LC-ωPBE-D3(BJ) against ωB97M-V": {"on_each_member's_sign": {"agree": 3, "disagree": 0}, "on_each_pair's_order": {"agree": 3, "disagree": 0}, "mean_difference": -0.6, "mean_absolute_difference_as_percent_of_the_mean_size": 33.3, "mean_absolute_difference_in_changes_between_members_as_percent_of_their_mean_size": 27.1}, "CCSD(T) against ωB97M-V": {"on_each_member's_sign": {"agree": 3, "disagree": 0}, "on_each_pair's_order": {"agree": 3, "disagree": 0}, "mean_difference": 0.333, "mean_absolute_difference_as_percent_of_the_mean_size": 30.0, "mean_absolute_difference_in_changes_between_members_as_percent_of_their_mean_size": 35.4}}}, {"quantity": "the product's shortest bond from the centre to that ligand, in Å", "methods_and_checks": ["B3LYP-D4 in C-PCM water, with no outer waters. Each species' form was chosen by ωB97M-V, allowing for outer waters, and so needn't be its lowest without them, or in another method."], "members": [{"member": "q = 0", "note": "In [MoO(H₂O₂)(O₂)₂(H₂O)].", "B3LYP-D4": 1.93}, {"member": "q = −1", "note": "In [MoO(HO₂)(O₂)₂(H₂O)]⁻.", "B3LYP-D4": 1.946}, {"member": "q = −2", "note": "In [MoO(O₂)₃]²⁻.", "B3LYP-D4": 1.942}]}]}